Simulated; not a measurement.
{"formula": "AlF3", "space_group": "R-3c", "property": "a dopant's or impurity's charge states, levels and formation energy", "of": {"defect": "interstitial Pt"}, "series": ["Guests between the atoms in AlF3 (R-3c)", "Pt between the atoms in different crystals"], "results": {"r²SCAN": {"method": {"name": "r²SCAN supercell at one k-point, searched from several starting structures in PBEsol, corrected for its size, and set against HSE06's band edges", "program": "VASP 6.6.1 for the supercells and the alignment of the band edges, and our DFT code for the host's permittivities, gap in HSE06 and competing phases, with our own scripts for the search, the relaxations and the size correction", "known_error": "As it's run here, against 10 measured levels of interstitials (all in Si or Ge), this method was 0.08 eV off on average, or 7% of the gap (18% at worst), where guessing mid-gap is 27% off. Any that it didn't find in the gap (2) count as at its edge. That passed our mark. As it's run here, against 33 measured levels of 4d and 5d metals on a site (21 in Si or Ge), this method was 0.18 eV off on average, or 14% of the gap (35% at worst), and mostly too high, where guessing mid-gap is 26% off. Any that it didn't find in the gap (5) count as at its edge. That passed our mark. The tests of the method as it's run here weren't blind: the calculation, and our rules for which values count, were refined after results on those cases had been seen, though nothing was fitted to them. Formation energies were checked only for 8 interstitial 3d metals in Si, and were 0.43 eV (16%) from measured ones on average, and mostly too low.", "formation_energies": "They are VASP's, and aren't shifted to our DFT code's, since no repeat in that code gave one. Only one of the host's elements is set by our DFT code's formation energy of the host. VASP's PAW files here are lighter, and on 247 binary compounds such files' formation energies differed from our DFT code's by 2% on average, but by up to 0.6 eV an ion in oxides."}, "values": {"stable_charges": null, "transition_levels": null, "formation_energy_with_fermi_level_at_valence_band_top_eV": null, "formation_energy_with_fermi_level_in_mid_gap_eV": null}}, "HSE06": {"method": {"name": "HSE06 supercell at one k-point, with the atoms relaxed from where r²SCAN left them after a search in PBEsol, and also from where the other hybrid did, and corrected for its size", "program": "Our DFT code, after the semilocal runs in VASP 6.6.1, with our own scripts for the search, the relaxations and the size correction", "known_error": "As it's run here, against 9 measured levels of interstitials (all in Si or Ge), this method was 0.13 eV off on average, or 12% of the gap (28% at worst), where guessing mid-gap is 26% off. Any that it didn't find in the gap (2) count as at its edge. That missed our pass mark, since it lacked over a fifth of the levels. It gave no value for 1 more. As it's run here, against 33 measured levels of 4d and 5d metals on a site (21 in Si or Ge), this method was 0.12 eV off on average, or 10% of the gap (32% at worst), and mostly too high, where guessing mid-gap is 26% off. Any that it didn't find in the gap (6) count as at its edge. That passed our mark. The tests of the method as it's run here weren't blind: the calculation, and our rules for which values count, were refined after results on those cases had been seen, though nothing was fitted to them."}, "values": {"stable_charges": null, "transition_levels": null}}, "DD-RSH-CAM": {"method": {"name": "DD-RSH-CAM supercell at one k-point, with the atoms relaxed from where r²SCAN left them after a search in PBEsol, and corrected for its size", "program": "Our DFT code, after the semilocal runs in VASP 6.6.1, with our own scripts for the search, the relaxations and the size correction", "known_error": "As it's run here, against 9 measured levels of interstitials (all in Si or Ge), this method was 0.23 eV off on average, or 20% of the gap (54% at worst), and mostly too high, where guessing mid-gap is 26% off. Any that it didn't find in the gap (2) count as at its edge. That missed our pass mark, since it lacked over a fifth of the levels. It gave no value for 1 more. As it's run here, against 31 measured levels of 4d and 5d metals on a site (21 in Si or Ge), this method was 0.17 eV off on average, or 13% of the gap (32% at worst), and mostly too high, where guessing mid-gap is 25% off. Any that it didn't find in the gap (6) count as at its edge. That passed our mark. It gave no value for 2 more. The tests of the method as it's run here weren't blind: the calculation, and our rules for which values count, were refined after results on those cases had been seen, though nothing was fitted to them."}, "values": {"stable_charges": null, "transition_levels": null}}}, "explaining_quantities": {"about": "These are for the first supercell, and the charges that came out stable, except those whose energy is only an estimate. Each functional relaxes from the last one's structure, and stops once it's predicted to gain under 8 meV more (16 in r²SCAN, after its first step), so distances may be a few hundredths of an Å off its own minimum, or still the last one's. One k-point can split bonds that should be equal, by as much as 6% for a soft centre in a narrow gap, and so a splitting of that size doesn't show a real distortion. A guest's move off its site may be false too. Orbitals are Kohn–Sham ones at the supercell's one k-point, which misses the band edges, and count from that functional's own valence-band top with no correction for the cell's charge, so they aren't transition levels. The nearest atoms needn't all be bonded.", "host_band_edges_on_r²SCAN's_structure_with_the_mean_potentials_aligned": {"r²SCAN": {"valence_band_top_eV": 0.0, "conduction_band_bottom_eV": 9.08}, "HSE06": {"valence_band_top_eV": -1.18, "conduction_band_bottom_eV": 9.34}}, "r²SCAN": {"moments_and_shares": "within VASP's atomic spheres", "by_charge": {"+4": {"is_settled": false, "nearest_atoms_Å": {"F": [1.92, 1.92, 1.92, 2.02, 2.02, 2.03]}, "largest_move_of_a_host_atom_Å": 1.98, "the_cell's_moment_μB": 0, "highest_filled_orbital": {"eV": 0.22, "percent_on_the_guest": 1}, "lowest_empty_orbital": {"eV": 3.07, "percent_on_the_guest": 62}}, "+3": {"is_settled": false, "nearest_atoms_Å": {"F": [1.95, 1.95, 2.06, 2.07, 2.12, 2.34]}, "largest_move_of_a_host_atom_Å": 1.98, "the_cell's_moment_μB": 1, "moment_on_the_guest_μB": 0.7, "highest_filled_orbital": {"eV": 2.47, "percent_on_the_guest": 63}, "lowest_empty_orbital": {"eV": 3.85, "percent_on_the_guest": 66}}, "+2": {"is_settled": false, "nearest_atoms_Å": {"F": [2.18, 2.18, 2.18, 2.24, 2.24, 2.25]}, "largest_move_of_a_host_atom_Å": 0.19, "the_cell's_moment_μB": 2, "moment_on_the_guest_μB": 1.6, "highest_filled_orbital": {"eV": 1.7, "percent_on_the_guest": 82}, "lowest_empty_orbital": {"eV": 3.71, "percent_on_the_guest": 82}}, "+1": {"is_settled": false, "nearest_atoms_Å": {"F": [2.16, 2.16, 2.4, 2.51, 2.52, 2.64, 2.64, 2.65, 2.65]}, "largest_move_of_a_host_atom_Å": 0.3, "the_cell's_moment_μB": 1, "moment_on_the_guest_μB": 0.87, "highest_filled_orbital": {"eV": 4.41, "percent_on_the_guest": 91}, "lowest_empty_orbital": {"eV": 5.35, "percent_on_the_guest": 88}}, "0": {"is_settled": false, "nearest_atoms_Å": {"F": [2.02, 2.03], "Al": [2.54, 2.55]}, "largest_move_of_a_host_atom_Å": 0.55, "the_cell's_moment_μB": 0, "highest_filled_orbital": {"eV": 4.78, "percent_on_the_guest": 85}, "lowest_empty_orbital": {"eV": 7.89, "percent_on_the_guest": 60}}, "-2": {"is_settled": false, "nearest_atoms_Å": {"Al": [2.27, 2.29], "F": [2.58, 2.73, 2.74, 2.76, 2.84]}, "largest_move_of_a_host_atom_Å": 2.48, "the_cell's_moment_μB": 0, "highest_filled_orbital": {"eV": 5.96, "percent_on_the_guest": 88}, "lowest_empty_orbital": {"eV": 9.66, "percent_on_the_guest": 21}}}}, "HSE06": {"moments_and_shares": "Hirshfeld's and Voronoi's, in our DFT code", "by_charge": {"+4": {"is_settled": false, "nearest_atoms_Å": {"F": [1.9, 1.89, 1.9, 1.99, 1.99, 1.99]}, "largest_move_of_a_host_atom_Å": 1.99, "the_cell's_moment_μB": 0, "highest_filled_orbital": {"eV": 0.22, "percent_on_the_guest": 4}, "lowest_empty_orbital": {"eV": 5.29, "percent_on_the_guest": 56}}, "+3": {"is_settled": false, "nearest_atoms_Å": {"F": [1.93, 1.93, 2.03, 2.03, 2.09, 2.33]}, "largest_move_of_a_host_atom_Å": 1.99, "the_cell's_moment_μB": 1, "moment_on_the_guest_μB": 0.7, "highest_filled_orbital": {"eV": 2.75, "percent_on_the_guest": 56}, "lowest_empty_orbital": {"eV": 6.1, "percent_on_the_guest": 61}}, "+2": {"is_settled": false, "nearest_atoms_Å": {"F": [2.18, 2.18, 2.18, 2.21, 2.21, 2.21]}, "largest_move_of_a_host_atom_Å": 0.18, "the_cell's_moment_μB": 2, "moment_on_the_guest_μB": 1.58, "highest_filled_orbital": {"eV": 1.86, "percent_on_the_guest": 75}, "lowest_empty_orbital": {"eV": 5.7, "percent_on_the_guest": 75}}, "+1": {"is_settled": false, "nearest_atoms_Å": {"F": [2.15, 2.15, 2.39, 2.5, 2.51, 2.58, 2.64, 2.64, 2.65, 2.65]}, "largest_move_of_a_host_atom_Å": 0.26, "the_cell's_moment_μB": 1, "moment_on_the_guest_μB": 0.85, "highest_filled_orbital": {"eV": 4.52, "percent_on_the_guest": 82}, "lowest_empty_orbital": {"eV": 7.41, "percent_on_the_guest": 77}}, "0": {"is_settled": false, "nearest_atoms_Å": {"F": [2.02, 2.02], "Al": [2.53, 2.54]}, "largest_move_of_a_host_atom_Å": 0.55, "the_cell's_moment_μB": 0, "highest_filled_orbital": {"eV": 5.23, "percent_on_the_guest": 70}, "lowest_empty_orbital": {"eV": 9.68, "percent_on_the_guest": 40}}, "-2": {"is_settled": false, "nearest_atoms_Å": {"Al": [2.28, 2.3], "F": [2.54, 2.7, 2.74, 2.76, 2.84, 2.84]}, "largest_move_of_a_host_atom_Å": 2.5, "the_cell's_moment_μB": 0, "highest_filled_orbital": {"eV": 6.5, "percent_on_the_guest": 69}, "lowest_empty_orbital": {"eV": 11.08, "percent_on_the_guest": 12}}}}}, "structure": {"host": {"relaxed_in": "r²SCAN", "relaxed_by": "our DFT code", "cell": {"a": 4.884, "c": 12.484}, "sites": [["Al", "6b", 0, 0, 0], ["F", "18e", 0.4135, 0, 0.25]], "starting_structure": "a measured one from the Crystallography Open Database"}, "defect_in_r²SCAN": {"supercell_vectors_Å": [[-4.884, -8.459, 0.0], [-9.768, 0.0, 0.0], [-4.884, -2.82, -8.323]], "the_16_nearest_atoms_from_the_guest_by_charge_Å": {"+4, not settled": [["F", 0.98, 1.32, 0.99], ["F", 0.66, -1.51, 0.99], ["F", -1.64, 0.18, 0.99], ["F", -0.91, -1.56, -0.92], ["F", -0.89, 1.56, -0.92], ["F", 1.81, -0.01, -0.92], ["Al", 2.62, 1.58, 0.02], ["Al", -2.68, 1.47, 0.02], ["Al", 0.06, -3.06, 0.02], ["F", 1.52, 2.51, -1.13], ["F", -2.93, 0.06, -1.13], ["F", 1.42, -2.57, -1.12], ["F", -1.45, -0.38, -3.08], ["F", 0.41, 1.44, -3.09], ["F", 1.05, -1.08, -3.08], ["F", -2.0, 2.74, 1.06]], "+3, not settled": [["F", 0.97, 1.39, 0.97], ["F", -1.68, 0.27, 0.95], ["F", -0.95, -1.58, -0.92], ["F", 1.85, 0.01, -0.92], ["F", 0.68, -1.7, 1.07], ["F", -1.09, 1.81, -1.0], ["Al", 2.54, 1.62, 0.02], ["Al", 0.05, -3.02, 0.07], ["Al", -2.65, 1.53, -0.01], ["F", 1.42, -2.56, -1.14], ["F", 1.44, 2.56, -1.14], ["F", -2.98, 0.09, -1.15], ["F", 1.02, -1.03, -3.07], ["F", 0.33, 1.49, -3.08], ["F", -1.49, -0.36, -3.09], ["Al", 2.44, -1.41, -2.08]], "+2, not settled": [["F", -1.09, 1.83, -0.48], ["F", -1.03, -1.86, -0.49], ["F", 2.13, 0.04, -0.48], ["F", 1.02, 1.11, 1.66], ["F", -1.47, 0.33, 1.66], ["F", 0.45, -1.44, 1.66], ["F", -2.83, 0.01, -0.42], ["F", 1.42, 2.45, -0.43], ["Al", 0.0, 0.0, 2.87], ["F", 1.41, -2.46, -0.43], ["F", -1.42, -0.35, -2.48], ["F", 1.02, -1.05, -2.48], ["F", 0.41, 1.41, -2.48], ["Al", -2.6, 1.49, 0.61], ["Al", 0.02, -3.0, 0.61], ["Al", 2.59, 1.51, 0.61]], "+1, not settled": [["F", 1.37, -1.67, 0.11], ["F", -2.13, 0.35, -0.11], ["F", 1.2, 2.07, 0.0], ["F", -0.94, -0.89, -2.15], ["F", -0.3, -1.26, 2.16], ["F", -1.31, -2.26, 0.0], ["F", 1.58, -0.18, -2.1], ["F", -0.95, 1.28, 2.11], ["F", -0.28, 1.63, -2.07], ["F", 1.55, 0.57, 2.07], ["Al", -2.4, -1.24, -1.1], ["Al", 0.13, -2.7, 1.11], ["F", -1.29, 2.71, 0.03], ["F", 3.0, 0.24, -0.03], ["Al", -2.4, 1.73, 1.09], ["Al", 2.7, -1.22, -1.09]], "0, not settled": [["F", 1.62, -1.2, 0.1], ["F", -1.86, 0.79, -0.09], ["Al", 0.13, -2.29, 1.09], ["Al", -2.07, -1.01, -1.09], ["F", -0.8, -0.71, -2.42], ["F", -0.24, -1.04, 2.42], ["F", 1.36, 2.37, 0.0], ["F", -1.39, -2.39, 0.0], ["F", 1.8, 0.17, -2.15], ["F", -0.77, 1.65, 2.15], ["F", 1.72, 0.88, 2.05], ["F", -0.11, 1.94, -2.06], ["Al", 2.89, -0.83, -1.11], ["Al", 0.28, 0.55, 3.15], ["Al", 0.32, 0.53, -3.15], ["Al", -2.18, 2.1, 1.1]], "-2, not settled": [["Al", 1.29, -1.43, -1.21], ["Al", 1.61, 1.53, 0.57], ["F", -0.1, 1.25, 2.25], ["F", -0.72, -1.59, 2.11], ["F", -2.06, 1.79, -0.22], ["F", -2.08, -1.8, -0.17], ["F", 0.22, 2.83, 0.09], ["F", 0.38, -2.83, -0.22], ["F", -0.07, -1.31, -2.56], ["F", -0.64, 1.49, -2.4], ["F", -2.43, 0.34, 1.82], ["F", 2.41, 0.39, 1.84], ["F", 1.97, 2.03, -1.21], ["Al", -1.07, 0.02, 2.96], ["Al", -1.04, -2.89, 0.86], ["Al", -0.98, 2.84, -1.2]]}}}, "notes": {"on all the methods": ["Charges from +4 to −4 were calculated, in a supercell of 64 atoms whose images lie 9.8 Å apart. There, at one mean-value k-point, away from Γ, VASP relaxed 36 defect structures with PBEsol, and then, with r²SCAN, the best at each charge that the defect held. A relaxation stops, often at its first step in the second functional, once it is predicted to gain under 4 meV more in the first or 8 meV in the second (16 after its first step), and that gain is counted. One that runs out of steps may have up to 50 meV left. The size correction (after Kumagai and Oba) uses a static permittivity of 4.7 to 5.0 by axis.", "Only its likeliest places were calculated, so a lower one may have been missed.", "A guest that takes a host atom's site, and leaves that atom between the others, can count as this defect too, but the search often misses such forms. The values aren't compared with those of the two as separate defects, which may cost less.", "Every value leaves out spin–orbit coupling, which in r²SCAN hardly changes the host's gap. It is strong in the 5d shell of Pt, so any level or spin that involves that shell is less sure.", "The host was relaxed with its symmetry kept. On a coarser k-mesh that both codes took, VASP's gap with the supercell's PAW files differs from our DFT code's in HSE06 by −0.041 eV (−0.4%), and in DD-RSH-CAM by −0.172 eV (−1.1%). The conduction-band bottom is set by our DFT code's gap, so depths below it from VASP's cells would change by as much against VASP's own.", "DD-RSH-CAM's share of exact exchange comes from the electronic permittivity in r²SCAN, and wasn't made self-consistent. Fitted to the screening in the random-phase approximation on r²SCAN's bands, its inverse range is 1.55 Å⁻¹.", "The search can miss a lower structure. In the quickest 59 settled defects of a random sample, twelve further random starting structures at each charge that they held lowered the least energy at some Fermi level by over 0.1 eV in 8, in r²SCAN's first supercell, and by up to 1.3 eV (26% of that gap). This record's search had no such random structures.", "To scale any error here, 0.1 eV is 0.95% of this crystal's gap in HSE06. The tests and other runs of ours that the methods' notes cite mostly used earlier builds of the programs."], "on r²SCAN": ["The band edges are HSE06's, by our DFT code, 10.5 eV apart, with the top placed by VASP. Aligned by the mean electrostatic potential, HSE06's valence-band top lies 1.18 eV below r²SCAN's, and its conduction-band bottom 0.26 eV above r²SCAN's, whose gap is 9.08 eV with the supercell's settings. Unless it is said below, a deep level stays put while those edges move, so its depth changes by that edge's shift.", "The defect's levels aren't settled, since at a charge of +2 a run didn't finish or didn't settle.", "The study goes on without counting those runs of the defect, so none of the numbers below is settled. It takes more than one electron at once, but there the charge −1 lies 0.06 eV higher, so near that a negative U isn't shown.", "At a charge of +4, it has 6 F at 1.92 to 2.03 Å, and one Al atom has moved 2.0 Å away from it. At a charge of +3, with one unpaired electron and 73% of the atoms' spin on one Pt, it has 6 F at 1.95 to 2.34 Å, and one Al atom has moved 2.0 Å away from it. At a charge of +2, with two unpaired electrons and 81% of the atoms' spin on one Pt, it has 6 F at 2.18 to 2.25 Å. At a charge of +1, with one unpaired electron and 89% of the atoms' spin on one Pt, it has 7 F at 2.16 to 2.64 Å. At a charge of 0, it has 2 F at 2.03 Å.", "Where the energy is below zero, the defect would form until it had moved the Fermi level.", "At a charge of 0 the defect can capture a hole from the valence-band top, which frees 6.06 eV. Its luminescence isn't settled, since its levels aren't, so these numbers are only for information. The atoms then move, by 6.3 amu^½ Å in mass-weighted distance, and give 2.13 eV to phonons, so the emission peaks at 3.93 eV. Of that relaxation, 0.71 eV is the correction for the cell's size, mostly for the ions' polarisation beyond it. The motion and its forces are only those within the cell. By the forces that set off that motion, the phonons' mean energy is 49 meV, and so the Huang–Rhys factor is 43. That makes the band 0.76 eV wide at half its height in the cold, and 0.89 eV at 300 K. The two states' parabolas cross 1.8 eV up, which is the classical barrier to capture without light. Any error in HSE06's gap passes into these energies.", "At a charge of +2 and 0 at least one starting structure didn't settle, or moved atoms too far out for this cell, and is left out. Where Pt has a partly filled d or f shell, its levels are less sure, since r²SCAN misplaces such a shell.", "The chemical potentials rest on energies at 0 K in r²SCAN, by our DFT code, of the elements, the host and any competing phases, each relaxed within its symmetry and searched for lower magnetic states in small cells. Those phases were picked from lists of known and predicted crystals by earlier calculations and learned potentials' estimates, so one may have been missed. Unmeasured cells that seem to be only the host with a little of the guest weren't counted.", "No charge more positive than +4 was calculated, though it may reach one, so a level may be missing, and the formation energy too high.", "At a charge of +4 and +3 it has pushed one Al so far that it may have taken that atom's site, and left that atom as the interstitial. The two may then cost less apart.", "Only the nearest neighbours are listed, so longer bonds may be left out."], "on HSE06": ["The defect's levels aren't settled, since at a charge of +2 a run didn't finish or didn't settle. The study goes on without counting those runs of the defect, so none of the numbers below is settled.", "Our DFT code then relaxed the perfect cell and twelve of the defect's structures in HSE06, on the same lattice. The perfect cell's atoms moved by up to 0.01 Å, which gained 0.02 eV, and the defect's structures were given the same moves beforehand. The valence-band top and the gap of 10.54 eV are HSE06's by our DFT code for the crystal's own cell, whose atoms were relaxed likewise, but on a k-mesh and with its symmetry kept. That widened the gap by 0.03 eV.", "At each structure's end our DFT code searched for a lower electronic state, with the net spin free. The atoms were held in that search, so it can miss a state that is lower only once they have moved. For the states that count it found none more than 0.03 eV lower.", "At a charge of +4 the defect was also relaxed from the structure and spin that it has in DD-RSH-CAM, which gave no clearly lower state that it holds tightly. At a charge of 0 the defect was also relaxed from the structure and spin that it has in DD-RSH-CAM, which gave no clearly lower state that it holds tightly. At a charge of −1 the defect was also relaxed from the structure and spin that it has in DD-RSH-CAM, which gave no clearly lower state that it holds tightly.", "It takes more than one electron at once (negative U), and there the charge −1 lies 0.18 eV higher.", "At a charge of +4, it has 6 F at 1.89 to 1.99 Å, and one Al atom has moved 2.0 Å away from it. At a charge of +3, with one unpaired electron and 70% of the atoms' spin on one Pt, it has 6 F at 1.93 to 2.33 Å, and one Al atom has moved 2.0 Å away from it. At a charge of +2, with two unpaired electrons and 79% of the atoms' spin on one Pt, it has 6 F at 2.18 to 2.21 Å. At a charge of +1, with one unpaired electron and 85% of the atoms' spin on one Pt, it has 6 F at 2.15 to 2.58 Å. At a charge of 0, it has 2 F at 2.02 Å.", "The defect's own relaxation in HSE06 gained 0.08 eV at +4, 0.05 eV at +3, 0.03 eV at +2, 0.01 eV at +1, 0.01 eV at 0, 0.02 eV at −1 and 0.02 eV at −2.", "At a charge of 0 the defect can capture a hole from the valence-band top, which frees 6.22 eV. Its luminescence isn't settled, since its levels aren't, so these numbers are only for information. The atoms then move, by 6.6 amu^½ Å in mass-weighted distance, and give 2.31 eV to phonons, so the emission peaks at 3.91 eV. Of that relaxation, 0.73 eV is the correction for the cell's size, mostly for the ions' polarisation beyond it. The motion and its forces are only those within the cell. By the forces that set off that motion, the phonons' mean energy is 50 meV, and so the Huang–Rhys factor is 46. That makes the band 0.80 eV wide at half its height in the cold, and 0.93 eV at 300 K. The two states' parabolas cross 1.7 eV up, which is the classical barrier to capture without light. Any error in HSE06's gap passes into these energies.", "At a charge of +2 and 0 at least one starting structure didn't settle, or moved atoms too far out for this cell, and is left out. Where Pt has a partly filled d or f shell, its levels are less sure, since its starting structures and spins come from semilocal functionals, and a hybrid too can misplace such a shell.", "These further numbers aren't settled. States at a charge of −3 and −4 aren't counted, since in the hybrid even the atoms far from the defect moved a long way. If they are counted, then by HSE06's own states, at +4, +3, +2, +1, 0, −1, −2, −3 and −4, the uncounted state at a charge of −4 misses being stable by 1.52 eV, and the uncounted state at a charge of −3 misses being stable by 1.38 eV.", "No charge more positive than +4 was calculated, though it may reach one, so a level may be missing, and the formation energy too high.", "At a charge of +4 and +3 it has pushed one Al so far that it may have taken that atom's site, and left that atom as the interstitial. The two may then cost less apart.", "Only the nearest neighbours are listed, so longer bonds may be left out."], "on DD-RSH-CAM": ["The defect's levels aren't settled, since at a charge of +2 a run didn't finish or didn't settle. The study goes on without counting those runs of the defect, so none of the numbers below is settled.", "Our DFT code then relaxed the perfect cell and nine of the defect's structures in DD-RSH-CAM, on the same lattice. The perfect cell's atoms moved by up to 0.14 Å, which gained 0.98 eV, and the defect's structures were given the same moves beforehand. The valence-band top and the gap of 15.53 eV are DD-RSH-CAM's by our DFT code for the crystal's own cell, whose atoms were relaxed likewise, but on a k-mesh and with its symmetry kept. That widened the gap by 0.12 eV. DD-RSH-CAM's share of exact exchange falls from 100% at short range to 51% at long range, which is the inverse of the crystal's electronic permittivity, and is half way between at 0.3 Å.", "At each structure's end our DFT code searched for a lower electronic state, with the net spin free. The atoms were held in that search, so it can miss a state that is lower only once they have moved. For the states that count it found none more than 0.03 eV lower.", "Its levels in DD-RSH-CAM aren't settled, since not every run finished soundly.", "That puts (+4/+3) 9.19 eV, (+3/+2) 7.91 eV, (+2/+1) 6.65 eV, (+1/0) 4.45 eV and (0/−2) 2.42 eV below HSE06's conduction-band bottom.", "These further numbers aren't settled. States at a charge of −3 and −4 aren't counted, since in the hybrid even the atoms far from the defect moved a long way. If they are counted, then by DD-RSH-CAM's own states, at +4, +3, +2, +1, 0, −1, −2, −3 and −4, (+4/+3) lies 3.80 eV above the valence-band top, (+3/+2) lies 4.73 eV above the valence-band top, (+2/+1) lies 6.75 eV above the valence-band top, (+1/0) lies 5.45 eV below the conduction-band bottom, (0/−2) lies 3.58 eV below the conduction-band bottom, (−2/−4) lies 0.86 eV below the conduction-band bottom and the uncounted state at a charge of −3 misses being stable by 0.42 eV."]}, "run_times": ["HSE06 single point, with a search for lower states, in our DFT code, 2 runs (64 to 65 atoms): 109 to 566 s each on 8 vCPUs (AMD EPYC, Intel Xeon).", "HSE06 relaxation, with a search for lower states, in our DFT code, 13 runs (64 to 65 atoms): 71 to 1,427 s each on 8 vCPUs (AMD EPYC, Intel Xeon).", "HSE06 band edges of the host in our DFT code (8 atoms): 6 s on 16 vCPUs (AMD EPYC).", "HSE06 relaxation of the host's own cell in our DFT code (8 atoms): 19 s on 8 vCPUs (AMD EPYC).", "HSE06 band edges of the host in our DFT code (8 atoms): 10 s on 8 vCPUs (AMD EPYC).", "DD-RSH-CAM single point, with a search for lower states, in our DFT code (64 atoms): 190 s on 8 vCPUs (AMD EPYC).", "DD-RSH-CAM relaxation, with a search for lower states, in our DFT code, 11 runs (64 to 65 atoms): 182 to 2,885 s each on 8 vCPUs (AMD EPYC, Intel Xeon).", "DD-RSH-CAM band edges of the host in our DFT code (8 atoms): 11 s on 16 vCPUs (AMD EPYC).", "DD-RSH-CAM relaxation of the host's own cell in our DFT code (8 atoms): 32 s on 8 vCPUs (AMD EPYC).", "DD-RSH-CAM band edges of the host in our DFT code (8 atoms): 18 s on 8 vCPUs (AMD EPYC)."]}